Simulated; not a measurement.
{"formula": "In2BP3O12", "space_group": "P6_3/m", "property": "electronic permittivity and Born charges", "method": {"name": "HSE06 perturbation theory, with the ions held, on the structure from r²SCAN", "program": "dft", "known_error": "In our tests of HSE06 on 19 crystals without moments, the electronic permittivity was typically 2% from the measured one, and at worst 35% too low."}, "notes": ["The indices and the reflectance, at normal incidence, hold well below the gap and above the vibrations, and the polarisability is by Clausius and Mossotti's relation. A single permittivity is a mean over directions, and the single index and the reflectance follow from the mean electronic permittivity. The principal indices are listed lowest first, and the birefringence is their spread.", "Tensors have x along a and y in the plane of a and b, and a Born tensor is that of the atom at its site's listed position, with a row for each direction of the field. An element's sites are numbered in the structure's order.", "The structure's stability wasn't tested in HSE06.", "The remaining notes are on the crystal's structure and ground state.", "The gap in r²SCAN is typically 20 to 30% too narrow, by our tests."], "structure": {"cell": {"a": 8.205, "c": 7.8}, "sites": [["In", "4f", "1/3", "2/3", 0.0447], ["B", "2a", 0, 0, 0.25], ["P", "6h", 0.3501, 0.0417, 0.25], ["O", "6h", 0.0612, 0.1878, 0.25], ["O", "6h", 0.1244, 0.5131, 0.25], ["O", "12i", 0.1542, 0.735, 0.5866]], "relaxed_in": "r²SCAN", "starting_structure": "a measured one from the Crystallography Open Database"}, "values": {"electronic_permittivity": 2.65, "refractive_index": 1.63, "principal_refractive_indices": [1.619, 1.633, 1.633], "birefringence": 0.014, "reflectance_below_the_gap": 0.057, "electronic_polarisability_Å3_per_formula_unit": 19.3, "electronic_permittivity_tensor": [[2.67, 0, 0], [0, 2.67, 0], [0, 0, 2.62]], "born_charges_e": [{"site": "In", "mean": 3.49, "tensor": [[3.35, -0.18, 0], [0.18, 3.35, 0], [0, 0, 3.78]]}, {"site": "B", "mean": 2.44, "tensor": [[3.22, -0.69, 0], [0.69, 3.22, 0], [0, 0, 0.88]]}, {"site": "P", "mean": 3.74, "tensor": [[3.73, 0.47, 0], [-0.55, 3.95, 0], [0, 0, 3.55]]}, {"site": "O1", "mean": -1.73, "tensor": [[-1.89, 1.07, 0], [0.94, -2.53, 0], [0, 0, -0.76]]}, {"site": "O2", "mean": -1.83, "tensor": [[-1.52, -0.89, 0], [-0.75, -2.4, 0], [0, 0, -1.57]]}, {"site": "O3", "mean": -1.67, "tensor": [[-1.87, -0.15, 0.92], [0.01, -1.11, 0.06], [0.73, 0.14, -2.02]]}]}, "ground_state": {"method": "r²SCAN", "program": "dft", "energy_above_hull_meV_per_atom": 11, "magnetic_order": "none"}, "run_times": {"this_property": ["HSE06 single point (36 atoms, 2×2×2 k-mesh): 11 s on 16 vCPUs (AMD EPYC).", "HSE06 DFPT permittivity and Born charges with their ground state (36 atoms, 2×2×2 k-mesh): 6.7 min on 16 vCPUs (AMD EPYC).", "Together these used 1.8 vCPU-hours."]}}